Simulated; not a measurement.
{"formula": "SiO2", "space_group": "Cm", "property": "electric field gradients and quadrupole couplings", "method": {"name": "r²SCAN", "program": "dft", "known_error": "In our tests on 74 crystals, 83 quadrupole couplings of various elements lay typically 10% from the measured ones, and within 25% four times in five, though small ones can be far off."}, "notes": ["The gradients are for atoms at rest. Vzz is the tensor's principal value of largest size. A coupling is the size of eQVzz/h, for the isotope's tabulated quadrupole moment Q (Stone, IAEA, INDC(NDS)-0833, 2021). A site's number counts its element's sites in the structure's order.", "The remaining notes are on the crystal's structure and ground state.", "A real form can lie above another if it is made at high pressure or temperature. DFT can also misrank two forms, as r²SCAN puts rutile above anatase, and hcp Co above bcc.", "The gap in r²SCAN is typically 20 to 30% too narrow, by our tests."], "caution": "Some of these results are doubtful; see the notes after them.", "values": {"sites": {"Si1": {"Vzz_1e21_V_per_m2": -1.01, "asymmetry": 0.3}, "Si2": {"Vzz_1e21_V_per_m2": -0.56, "asymmetry": 0.79}, "Si3": {"Vzz_1e21_V_per_m2": -1.08, "asymmetry": 0.39}, "Si4": {"Vzz_1e21_V_per_m2": -1.05, "asymmetry": 0.36}, "Si5": {"Vzz_1e21_V_per_m2": -0.53, "asymmetry": 0.8}, "Si6": {"Vzz_1e21_V_per_m2": -0.97, "asymmetry": 0.31}, "O1": {"Vzz_1e21_V_per_m2": 9.15, "asymmetry": 0.24, "Vzz_axis": "along b", "isotope": "17O", "quadrupole_coupling_size_MHz": 5.66, "highest_NQR_line_MHz": 1.68}, "O2": {"Vzz_1e21_V_per_m2": 9.14, "asymmetry": 0.24, "Vzz_axis": "along b", "isotope": "17O", "quadrupole_coupling_size_MHz": 5.66, "highest_NQR_line_MHz": 1.68}, "O3": {"Vzz_1e21_V_per_m2": 9.24, "asymmetry": 0.22, "Vzz_axis": "along b", "isotope": "17O", "quadrupole_coupling_size_MHz": 5.72, "highest_NQR_line_MHz": 1.7}, "O4": {"Vzz_1e21_V_per_m2": 9.11, "asymmetry": 0.23, "Vzz_axis": "along b", "isotope": "17O", "quadrupole_coupling_size_MHz": 5.64, "highest_NQR_line_MHz": 1.67}, "O5": {"Vzz_1e21_V_per_m2": 9.29, "asymmetry": 0.16, "Vzz_axis": "at 17° to its shortest bond (to Si)", "isotope": "17O", "quadrupole_coupling_size_MHz": 5.75, "highest_NQR_line_MHz": 1.72}, "O6": {"Vzz_1e21_V_per_m2": 9.16, "asymmetry": 0.22, "Vzz_axis": "at 16° to its shortest bond (to Si)", "isotope": "17O", "quadrupole_coupling_size_MHz": 5.67, "highest_NQR_line_MHz": 1.69}, "O7": {"Vzz_1e21_V_per_m2": 9.46, "asymmetry": 0.13, "Vzz_axis": "at 16° to its shortest bond (to Si)", "isotope": "17O", "quadrupole_coupling_size_MHz": 5.85, "highest_NQR_line_MHz": 1.75}, "O8": {"Vzz_1e21_V_per_m2": 10.2, "asymmetry": 0.04, "Vzz_axis": "towards a neighbouring Si", "isotope": "17O", "quadrupole_coupling_size_MHz": 6.32, "highest_NQR_line_MHz": 1.9}, "O9": {"Vzz_1e21_V_per_m2": 9.39, "asymmetry": 0.14, "Vzz_axis": "at 17° to its shortest bond (to Si)", "isotope": "17O", "quadrupole_coupling_size_MHz": 5.81, "highest_NQR_line_MHz": 1.74}, "O10": {"Vzz_1e21_V_per_m2": 9.12, "asymmetry": 0.23, "Vzz_axis": "at 17° to its shortest bond (to Si)", "isotope": "17O", "quadrupole_coupling_size_MHz": 5.65, "highest_NQR_line_MHz": 1.68}, "O11": {"Vzz_1e21_V_per_m2": 9.42, "asymmetry": 0.13, "Vzz_axis": "at 15° to its shortest bond (to Si)", "isotope": "17O", "quadrupole_coupling_size_MHz": 5.83, "highest_NQR_line_MHz": 1.74}, "O12": {"Vzz_1e21_V_per_m2": 9.04, "asymmetry": 0.24, "Vzz_axis": "along a", "isotope": "17O", "quadrupole_coupling_size_MHz": 5.6, "highest_NQR_line_MHz": 1.66}, "O13": {"Vzz_1e21_V_per_m2": 9.87, "asymmetry": 0.04, "Vzz_axis": "towards a neighbouring Si", "isotope": "17O", "quadrupole_coupling_size_MHz": 6.11, "highest_NQR_line_MHz": 1.83}, "O14": {"Vzz_1e21_V_per_m2": 9.07, "asymmetry": 0.22, "Vzz_axis": "along a", "isotope": "17O", "quadrupole_coupling_size_MHz": 5.62, "highest_NQR_line_MHz": 1.67}}}, "structure": {"cell": {"a": 10.437, "b": 15.082, "c": 8.926, "beta": 105.6}, "sites": [["Si", "4b", 0, 0.1022, 0], ["Si", "4b", 0.0474, 0.2563, 0.7947], ["Si", "4b", 0.0985, 0.102, 0.3596], ["Si", "4b", 0.2077, 0.3975, 0.0193], ["Si", "4b", 0.2513, 0.2448, 0.5845], ["Si", "4b", 0.3054, 0.398, 0.3781], ["O", "2a", 0.0327, 0, 0.9714], ["O", "2a", 0.1469, 0, 0.3822], ["O", "2a", 0.6618, 0, -0.0016], ["O", "2a", 0.7705, 0, 0.4044], ["O", "4b", 0.0576, 0.1632, 0.8862], ["O", "4b", 0.069, 0.1291, 0.1785], ["O", "4b", 0.091, 0.3364, 0.9174], ["O", "4b", 0.1439, 0.2516, 0.6827], ["O", "4b", 0.2134, 0.1645, 0.4612], ["O", "4b", 0.237, 0.3696, 0.2001], ["O", "4b", 0.2494, 0.3373, 0.4934], ["O", "4b", 0.3407, 0.3839, 0.9617], ["O", "4b", 0.3968, 0.2254, 0.6964], ["O", "4b", 0.4649, 0.3856, 0.4165]], "relaxed_in": "r²SCAN", "starting_structure": "a measured one from the Crystallography Open Database"}, "ground_state": {"method": "r²SCAN", "program": "dft", "energy_above_hull_meV_per_atom": 21, "magnetic_order": "none"}, "notes_on_the_results": {"notes": ["By Löwdin's projections, O13's p orbital along the axis of Vzz holds 1.59 electrons, and the two across it 1.82 each on average; O7's p orbital along the axis of Vzz holds 1.59 electrons, and the two across it 1.82 each on average; O8's p orbital along the axis of Vzz holds 1.60 electrons, and the two across it 1.83 each on average. These counts move charge from anions to cations, so they compare only between sites with like neighbours, and to about 0.03 electron. In our tests such counts followed large changes of a gradient, but not always those of about 10%.", "Where the asymmetry is near 1, Vzz's sign and axis say little.", "The remaining notes are on the crystal's structure and ground state.", "The crystal's relaxation moved far from the starting structure.", "The crystal lies 21 meV per atom above another structure of this formula, a measured one (COD 9005017) in space group P3_221."]}, "run_times": {"this_property": ["r²SCAN single point with electric field gradients (36 atoms, 64 k-points): 21 s on 16 vCPUs (AMD EPYC).", "r²SCAN single point (36 atoms, 64 k-points): 34 s on 16 vCPUs (AMD EPYC).", "Together these used 15 vCPU-minutes."]}}